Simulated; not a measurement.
{"material": "amorphous SiO₂/largely crystalline HfO₂ with an oxide layer of 50% Al and 50% Ta", "family": "dipole layers between amorphous silica and largely crystalline hafnia", "design": {"dopant": "Ta", "codopant": "Al", "share": 50}, "added_cations_1e14_per_cm2": {"Al": 3.63, "Ta": 3.63}, "method": "Learned potentials made this structure. NEP89 quenched the two films, and PET-MAD relaxed them, and then, with every mass set to 25 u, melted the middle of the stack at 5000 K, held it at 3200 K for 4.5 ps, cooled it to 1400 K in 9 ps and then to 100 K, and relaxed it. r²SCAN at 500 eV (PAW, Γ point, dipole correction) then relaxed it for up to 12 steps, towards 0.12 eV/Å. Atoms tagged 0 stayed where the potentials put them, and those tagged 2 moved as one body. The undoped stacks' and crystalline oxides' values were calculated beforehand in the DFT code, with the same PAW files. A threshold shift is the vacuum step of a blank, which is the same stack with a layer of HfO₂, less this stack's.", "check_against_measurements": "This method missed its check: for six elements, differences between mean shifts were 0.32 V off, where 0.25 was allowed and predicting no change gives 0.44. That supports a large change's direction, and not its size. The other quantities are unchecked. Measured with Al alone, in other stacks: +40 mV for each 10¹⁴/cm² (Suarez-Segovia et al., IEEE Electron Device Letters), and +0.12 V for 0.56 nm of its oxide (Zheng et al., IEEE Transactions on Electron Devices, 2022).", "limits": "There is no silicon channel, gate metal or fixed charge, and the layer was put at the interface by hand. The potentials have no explicit long-range electrostatics. PET-MAD's energies favour large dipoles more than r²SCAN's do, so it probably exaggerates differences between layers. The slab's free faces can set its gap. The melt's height is fixed by an assumed volume for each oxide, which the added thickness mostly repeats.", "note": "This is one small glass. Its step scatters from glass to glass by 0.6 to 1.2 V, depending on the layer, so only the mean of many is a prediction. A state's shares are as the DFT code divides it among the atoms, and another division would give other shares.", "zero_of_the_shifts": "The blank only adds HfO₂ to HfO₂, which should shift nothing, yet its vacuum step lies 0.26 ± 0.05 V from that of the stack with no layer, for an unknown cause. So the zero of these shifts is unsure by about that much, and those from the blank were mostly more negative than the measured ones.", "threshold_shift_of_all_cells_V": {"mean": 0.101, "standard_error": 0.066, "cells": 125, "mean_from_the_stack_with_no_layer": 0.368}, "r2SCAN": {"vacuum_step_hafnia_less_silica_eV": -2.165, "slab_gap_eV": 4.113, "highest_filled_state_shares": {"O": 0.96, "Si": 0.02, "Hf": 0.01, "Ta": 0.0, "Al": 0.01}, "lowest_empty_state_shares": {"O": 0.34, "Si": 0.0, "Hf": 0.23, "Ta": 0.42, "Al": 0.0}, "threshold_shift_V": 0.388, "largest_force_left_eV_per_angstrom": 0.183, "dopants": {"Al": {"effective_coordination_number": 4.25, "oxygen_bond_angstrom": 1.804, "share_of_its_oxygens_on_Si": 0.5, "share_of_its_oxygens_on_Hf": 0.5}, "Ta": {"effective_coordination_number": 4.89, "oxygen_bond_angstrom": 1.949, "share_of_its_oxygens_on_Si": 0.11, "share_of_its_oxygens_on_Hf": 0.74}}, "Si_O_Si_bridges": 42, "oxygens_on_one_Si": 12, "O_O_bonds": 0}, "structure_from_the_learned_potentials": {"cell_angstrom": [10.5, 10.5, 30.0], "elements": "O O Si O Si Si Si O O O O Si O O O O O O O Si O Si O Si O Si Si O O Si O Si O O O O O Si O O Si O Si Si O O Si O O O O Si Si O O O Si O Si O O O O O O O O Si O Si Si O O O O O Hf O O Hf Hf Hf O O Hf O O O O O Hf O O Hf Hf Hf Hf O O O O O Hf O Hf O O O Hf O O O O O O O Hf Hf Hf Hf Hf O Hf Hf O O O O O O Hf O O Hf O O O Hf O O Hf O O O O O Ta O O Al Al Ta Ta Al O O O O O O O O O Al O O Ta O", "tags": "101011100100100101101010100100100100001110111010000001001110011101100010112121111111211222211212121111211221211222221111112121111111211112211111111111111111111111111111", "positions_angstrom": [[3.527, 1.091, 10.196], [4.858, 1.587, 7.923], [5.058, 6.933, 9.821], [4.294, 5.002, 7.001], [10.041, 1.262, 10.984], [2.532, 0.91, 11.467], [5.856, 6.514, 14.669], [9.667, 4.363, 6.406], [8.791, 8.791, 8.549], [2.86, 10.18, 12.438], [9.619, 6.216, 8.069], [8.195, 3.984, 7.027], [4.189, 6.07, 10.866], [8.882, 0.385, 5.455], [7.023, 5.058, 6.67], [10.139, 2.646, 10.152], [2.601, 3.229, 6.19], [5.88, 9.706, 12.722], [7.901, 3.357, 11.348], [2.325, 1.642, 6.291], [0.566, 8.79, 13.007], [7.65, 1.052, 6.3], [5.969, 6.955, 13.113], [9.894, 7.629, 8.806], [2.315, 9.171, 14.852], [5.708, 5.776, 7.258], [1.197, 8.036, 6.53], [1.568, 5.972, 11.017], [0.794, 8.129, 8.127], [0.125, 5.529, 6.975], [5.994, 7.942, 10.702], [8.999, 10.402, 8.555], [2.305, 1.253, 7.894], [4.316, 6.329, 15.033], [0.942, 1.291, 5.548], [7.701, 0.554, 7.852], [5.988, 5.991, 8.846], [3.509, 1.893, 8.801], [6.961, 2.022, 13.525], [8.066, 8.328, 12.588], [2.244, 3.557, 13.094], [0.524, 9.231, 5.677], [6.455, 8.281, 12.27], [2.167, 8.947, 13.254], [1.792, 2.759, 18.188], [8.339, 3.732, 8.623], [2.933, 6.238, 11.84], [3.242, 3.494, 8.81], [4.696, 9.592, 7.367], [5.389, 7.23, 6.597], [7.774, 2.646, 6.248], [4.857, 0.524, 6.665], [4.173, 8.086, 7.274], [9.589, 5.106, 10.509], [3.883, 7.493, 8.768], [3.593, 0.827, 5.682], [8.931, 3.718, 10.124], [6.625, 7.574, 15.581], [10.486, 6.209, 11.213], [1.544, 5.079, 7.635], [6.196, 0.616, 5.767], [9.378, 1.539, 12.449], [3.051, 4.989, 12.884], [10.086, 7.547, 10.404], [0.556, 6.672, 5.909], [9.092, 0.296, 10.109], [1.01, 0.645, 11.02], [10.387, 0.167, 6.034], [2.803, 8.039, 6.414], [2.924, 4.26, 7.405], [8.244, 2.677, 12.808], [10.269, 0.291, 7.645], [4.994, 2.775, 21.422], [8.456, 1.064, 21.743], [6.099, 4.464, 22.722], [4.512, 0.976, 14.564], [1.825, 6.21, 23.699], [5.04, 6.228, 21.268], [0.414, 4.332, 20.397], [1.388, 6.031, 19.959], [9.487, 8.003, 13.859], [3.754, 2.042, 15.898], [0.689, 3.794, 13.191], [8.478, 7.824, 21.752], [9.51, 0.962, 23.476], [3.27, 8.307, 19.895], [9.943, 5.96, 18.714], [6.098, 0.964, 22.729], [8.296, 2.712, 23.823], [3.154, 7.962, 23.66], [6.987, 6.216, 22.103], [8.92, 1.928, 15.868], [9.868, 2.628, 18.838], [1.825, 9.708, 23.702], [4.062, 7.94, 21.815], [6.988, 2.713, 22.104], [1.365, 2.459, 20.095], [8.294, 6.206, 23.819], [7.677, 6.09, 20.062], [6.608, 5.052, 15.015], [0.296, 0.698, 20.26], [7.571, 2.689, 19.989], [9.512, 4.462, 23.464], [2.315, 9.885, 18.106], [6.096, 2.219, 18.373], [3.15, 0.96, 23.65], [0.073, 2.704, 22.76], [2.104, 5.954, 18.066], [6.988, 9.714, 22.107], [8.517, 4.361, 21.684], [2.517, 9.64, 21.871], [8.293, 9.708, 23.829], [0.072, 6.21, 22.763], [0.072, 9.708, 22.772], [6.097, 7.964, 22.73], [0.785, 4.457, 24.536], [4.088, 4.504, 21.831], [4.133, 1.001, 21.804], [4.351, 10.108, 18.892], [8.862, 4.387, 19.584], [0.369, 6.146, 16.764], [7.892, 4.051, 17.519], [9.51, 7.962, 23.472], [8.806, 7.729, 19.608], [3.152, 4.464, 23.648], [5.453, 9.19, 17.703], [5.296, 3.947, 18.875], [2.898, 0.907, 20.124], [7.054, 10.425, 15.221], [4.36, 1.302, 17.659], [1.226, 9.715, 16.407], [5.019, 9.66, 21.254], [0.784, 0.962, 24.545], [8.8, 0.935, 19.707], [5.629, 0.921, 19.782], [10.104, 6.246, 12.795], [0.382, 7.955, 20.084], [1.824, 2.709, 23.696], [0.783, 7.956, 24.544], [6.052, 2.608, 16.224], [1.62, 9.568, 20.012], [2.472, 6.332, 21.783], [7.664, 0.811, 17.98], [2.511, 2.787, 21.804], [2.928, 3.377, 14.559], [8.02, 9.62, 20.184], [7.544, 3.61, 15.74], [8.007, 8.137, 17.88], [5.243, 6.524, 17.93], [3.129, 5.113, 15.079], [6.366, 7.797, 17.28], [0.345, 2.327, 17.038], [8.463, 0.146, 16.318], [10.285, 4.972, 14.144], [0.53, 8.028, 17.075], [2.902, 7.616, 12.66], [3.728, 4.242, 16.629], [10.46, 3.984, 16.28], [9.525, 6.342, 15.186], [3.101, 4.73, 19.969], [1.479, 5.696, 15.123], [9.703, 9.516, 15.336], [2.68, 2.359, 12.162], [6.034, 0.504, 13.862], [1.687, 1.368, 15.988], [8.73, 3.809, 13.964], [4.053, 5.174, 18.234], [10.233, 0.402, 17.503]]}, "structure_after_r2SCAN": {"cell_angstrom": [10.5, 10.5, 30.0], "elements": "O O Si O Si Si Si O O O O Si O O O O O O O Si O Si O Si O Si Si O O Si O Si O O O O O Si O O Si O Si Si O O Si O O O O Si Si O O O Si O Si O O O O O O O O Si O Si Si O O O O O Hf O O Hf Hf Hf O O Hf O O O O O Hf O O Hf Hf Hf Hf O O O O O Hf O Hf O O O Hf O O O O O O O Hf Hf Hf Hf Hf O Hf Hf O O O O O O Hf O O Hf O O O Hf O O Hf O O O O O Ta O O Al Al Ta Ta Al O O O O O O O O O Al O O Ta O", "tags": "101011100100100101101010100100100100001110111010000001001110011101100010112121111111211222211212121111211221211222221111112121111111211112211111111111111111111111111111", "positions_angstrom": [[3.544, 1.071, 10.183], [4.858, 1.587, 7.923], [5.047, 6.922, 9.806], [4.294, 5.002, 7.001], [10.055, 1.237, 10.967], [2.538, 0.862, 11.433], [5.888, 6.403, 14.557], [9.667, 4.363, 6.406], [8.791, 8.791, 8.549], [2.877, 10.123, 12.387], [9.619, 6.216, 8.069], [8.195, 3.984, 7.027], [4.189, 6.026, 10.83], [8.882, 0.385, 5.455], [7.023, 5.058, 6.67], [10.15, 2.636, 10.16], [2.601, 3.229, 6.19], [5.873, 9.661, 12.733], [7.867, 3.249, 11.312], [2.325, 1.642, 6.291], [0.568, 8.772, 12.924], [7.65, 1.052, 6.3], [6.002, 6.888, 13.017], [9.894, 7.629, 8.806], [2.299, 9.099, 14.79], [5.708, 5.776, 7.258], [1.197, 8.036, 6.53], [1.555, 5.887, 10.965], [0.794, 8.129, 8.127], [0.125, 5.529, 6.975], [5.958, 7.958, 10.668], [8.999, 10.402, 8.555], [2.305, 1.253, 7.894], [4.344, 6.273, 14.929], [0.942, 1.291, 5.548], [7.701, 0.554, 7.852], [5.988, 5.991, 8.846], [3.509, 1.893, 8.801], [6.974, 1.956, 13.562], [8.064, 8.317, 12.497], [2.199, 3.518, 13.033], [0.524, 9.231, 5.677], [6.448, 8.255, 12.222], [2.164, 8.894, 13.185], [1.674, 2.73, 17.97], [8.339, 3.732, 8.623], [2.918, 6.178, 11.78], [3.242, 3.494, 8.81], [4.696, 9.592, 7.367], [5.389, 7.23, 6.597], [7.774, 2.646, 6.248], [4.857, 0.524, 6.665], [4.173, 8.086, 7.274], [9.519, 5.08, 10.533], [3.883, 7.493, 8.768], [3.593, 0.827, 5.682], [8.913, 3.678, 10.12], [6.666, 7.466, 15.472], [10.478, 6.159, 11.185], [1.544, 5.079, 7.635], [6.196, 0.616, 5.767], [9.387, 1.477, 12.437], [3.046, 4.934, 12.839], [10.103, 7.516, 10.399], [0.556, 6.672, 5.909], [9.082, 0.293, 10.106], [1.017, 0.608, 10.984], [10.387, 0.167, 6.034], [2.803, 8.039, 6.414], [2.924, 4.26, 7.405], [8.237, 2.595, 12.77], [10.269, 0.291, 7.645], [4.899, 2.805, 21.27], [8.352, 1.077, 21.579], [6.0, 4.496, 22.545], [4.451, 0.929, 14.523], [1.725, 6.242, 23.522], [4.943, 6.257, 21.085], [0.31, 4.373, 20.215], [1.304, 6.061, 19.808], [9.485, 7.974, 13.754], [3.652, 2.009, 15.822], [0.651, 3.778, 13.092], [8.401, 7.841, 21.56], [9.41, 0.994, 23.3], [3.168, 8.332, 19.738], [9.839, 5.999, 18.526], [5.998, 0.996, 22.552], [8.196, 2.744, 23.646], [3.054, 7.994, 23.483], [6.888, 6.248, 21.927], [8.838, 1.784, 15.884], [9.782, 2.662, 18.671], [1.725, 9.74, 23.525], [3.955, 7.968, 21.646], [6.888, 2.745, 21.927], [1.306, 2.511, 19.875], [8.194, 6.238, 23.642], [7.593, 6.193, 19.826], [6.61, 4.938, 14.873], [0.233, 0.762, 20.139], [7.494, 2.735, 19.86], [9.412, 4.494, 23.287], [2.247, 9.901, 17.953], [6.01, 2.263, 18.256], [3.05, 0.992, 23.473], [-0.027, 2.736, 22.583], [2.066, 5.992, 17.943], [6.888, 9.746, 21.93], [8.402, 4.448, 21.503], [2.408, 9.655, 21.699], [8.193, 9.74, 23.652], [-0.028, 6.242, 22.586], [-0.028, 9.74, 22.595], [5.997, 7.996, 22.554], [0.685, 4.489, 24.359], [3.99, 4.523, 21.663], [4.038, 1.04, 21.633], [4.274, 10.127, 18.772], [8.759, 4.427, 19.398], [0.345, 6.153, 16.638], [7.786, 3.966, 17.402], [9.41, 7.994, 23.295], [8.741, 7.81, 19.425], [3.052, 4.496, 23.471], [5.361, 9.218, 17.544], [5.226, 3.999, 18.811], [2.819, 0.921, 19.959], [6.984, 10.328, 15.246], [4.262, 1.332, 17.59], [1.146, 9.694, 16.272], [4.918, 9.676, 21.087], [0.685, 0.994, 24.369], [8.74, 0.987, 19.551], [5.558, 0.946, 19.674], [10.12, 6.214, 12.77], [0.264, 7.992, 19.932], [1.724, 2.741, 23.52], [0.684, 7.988, 24.367], [5.924, 2.572, 16.117], [1.514, 9.622, 19.837], [2.374, 6.358, 21.611], [7.552, 0.863, 17.91], [2.422, 2.818, 21.636], [2.838, 3.347, 14.52], [7.944, 9.64, 20.026], [7.496, 3.447, 15.614], [7.983, 8.51, 17.591], [5.252, 6.565, 17.808], [3.12, 5.096, 14.964], [6.283, 7.857, 17.096], [0.144, 2.274, 16.835], [8.344, -0.185, 16.423], [10.249, 4.9, 14.124], [0.457, 8.022, 17.008], [2.882, 7.552, 12.605], [3.706, 4.26, 16.545], [10.346, 3.956, 16.037], [9.496, 6.35, 15.112], [2.99, 4.726, 19.811], [1.478, 5.687, 15.04], [9.671, 9.483, 15.247], [2.664, 2.3, 12.15], [6.0, 0.447, 13.882], [1.512, 1.305, 15.839], [8.716, 3.732, 13.895], [4.022, 5.229, 18.11], [10.107, 0.311, 17.503]]}, "run_times": ["melt and quench of 2 cells with the learned potential PET-MAD, 64 runs (168 atoms): 2,241 to 5,120 s each on 4 vCPUs (AMD EPYC, Intel Xeon).", "r²SCAN relaxation, 128 runs (168 atoms): 85 to 1,260 s each on 16 vCPUs (AMD EPYC, Intel Xeon).", "HSE06 single point, 3 runs (168 atoms): 426 to 1,190 s each on 16 vCPUs (AMD EPYC, Intel Xeon)."]}